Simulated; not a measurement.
{"formula": "SnTe2S6", "space_group": "C2/m", "property": "dielectric response", "method": {"name": "r²SCAN perturbation theory for the field, and r²SCAN+rVV10 finite displacements for the vibrations, at 0 K", "program": "dft", "known_error": "In our tests against measurements, in r²SCAN, electronic permittivities of main-group and closed-shell compounds were typically 4% too high (65 crystals)."}, "notes": ["In our tests on crystals that have gaps under 1.5 eV and no Pb or Bi, the electronic permittivity was up to 40% off.", "The indices and the reflectance, at normal incidence, hold well below the gap and above the vibrations, and the polarisability is by Clausius and Mossotti's relation. A single permittivity is a mean over directions, and the single index and the reflectance follow from the mean electronic permittivity. The principal indices are listed lowest first, and the birefringence is their spread.", "Tensors have x along a and y in the plane of a and b, and a Born tensor is that of the atom at its site's listed position, with a row for each direction of the field. An element's sites are numbered in the structure's order.", "The listed frequencies are harmonic, at Γ and transverse, with each degenerate set given once, and a negative one is imaginary. Stability away from Γ wasn't calculated.", "The values leave out spin–orbit coupling.", "The remaining notes are on the crystal's structure and ground state.", "Without spin–orbit coupling, a narrow gap in r²SCAN+rVV10 of a compound of Sb, Te, Hg or Tl can be too wide as well as too narrow."], "caution": "Some of these results are doubtful; see the notes after them.", "values": {"static_permittivity": null, "electronic_permittivity": 11.2, "ionic_permittivity": null, "refractive_index": 3.34, "principal_refractive_indices": [2.496, 3.64, 3.738], "birefringence": 1.242, "reflectance_below_the_gap": 0.291, "electronic_polarisability_Å3_per_formula_unit": 40.4, "static_permittivity_tensor": null, "electronic_permittivity_tensor": [[9.23, 0, 3.47], [0, 14.0, 0], [3.47, 0, 10.3]], "born_charges_e": [{"site": "Sn", "mean": 4.27, "tensor": [[3.12, 0, 3.23], [0, 4.79, 0], [2.48, 0, 4.91]]}, {"site": "Te", "mean": 5.7, "tensor": [[3.96, 0, 2.52], [0, 8.88, 0], [2.57, 0, 4.27]]}, {"site": "S1", "mean": -2.74, "tensor": [[-1.08, 0, -1.18], [0, -4.61, 0], [-0.64, 0, -2.54]]}, {"site": "S2", "mean": -2.87, "tensor": [[-1.68, 0, -1.32], [0, -4.75, 0], [-1.11, 0, -2.18]]}, {"site": "S3", "mean": -2.23, "tensor": [[-2.76, 0, -1.63], [0, -1.92, 0], [-2.05, 0, -2.0]]}], "infrared_active_frequencies_cm-1": [36, 62, 88, 122, 154, 215, 228, 229, 248, 277, 303, 323], "permittivity_that_each_adds": null, "other_optical_frequencies_cm-1": [-65, 51, 80, 98, 155, 200, 217, 234, 264, 284, 289, 294], "highest_polar_longitudinal_frequency_cm-1": 332}, "structure": {"cell": {"a": 16.111, "b": 3.753, "c": 7.366, "beta": 100.21}, "sites": [["Sn", "2a", 0, 0, 0], ["Te", "4i", 0.3361, 0, 0.6772], ["S", "4i", 0.1585, 0, 0.0524], ["S", "4i", 0.1547, 0, 0.5658], ["S", "4i", 0.4973, 0, 0.7528]], "relaxed_in": "r²SCAN+rVV10", "starting_structure": "a calculated one from the Alexandria database"}, "ground_state": {"method": "r²SCAN+rVV10", "program": "dft", "energy_above_hull_meV_per_atom": 63, "magnetic_order": "none"}, "notes_on_the_results": {"notes": ["Light that passes straight through the layers has indices of 3.637 and 3.738, which differ by 0.101. The least direct gap is only 1.12 eV in r²SCAN+rVV10, whose gaps are usually too narrow, so the electronic permittivity and the figures that grow with it may be too large. In our tests r²SCAN's ε∞ was 7% above measurement in GaAs, but 29% in Cu₂O, whose band edge has d states.", "The static permittivity is too unsure to count as a result. A vibration at Γ is imaginary, at 65i cm⁻¹, so in r²SCAN+rVV10 the crystal would distort, unless zero-point motion or heat holds it. The ions' response holds only at a minimum. Moving the atoms along the vibration at 65i cm⁻¹ would lower the space group to P-1. As calculated, the static permittivity would be 591 along b, and from 6.63 to 52.6 in the plane of a and c, with a mean of 217.", "The lowest optical vibration's kinetic energy is 57% Te and 43% S, and the highest one's 72% S and 19% Te.", "By site, the lowest vibration's kinetic energy is 57% Te, 23% S2 and 20% S1.", "The structure's symmetry forbids piezoelectricity."]}, "run_times": {"this_property": ["r²SCAN+rVV10 finite-difference Γ-point phonons with their ground state (9 atoms, 120 k-points): 1.8 min on 16 vCPUs (Intel Xeon).", "r²SCAN DFPT permittivity and Born charges with their ground state (9 atoms, 120 k-points, further k-points of its own for the field's response): 57 s on 16 vCPUs (AMD EPYC).", "Together these used 44 vCPU-minutes."]}}